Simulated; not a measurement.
{"material": "amorphous SiO₂/largely crystalline HfO₂ with an oxide layer of 75% Ge and 25% In", "family": "dipole layers between amorphous silica and largely crystalline hafnia", "design": {"dopant": "In", "codopant": "Ge", "share": 75}, "added_cations_1e14_per_cm2": {"Ge": 5.44, "In": 1.81}, "method": "Learned potentials made this structure. NEP89 quenched the two films, and PET-MAD relaxed them, and then, with every mass set to 25 u, melted the middle of the stack at 5000 K, held it at 3200 K for 4.5 ps, cooled it to 1400 K in 9 ps and then to 100 K, and relaxed it. r²SCAN at 500 eV (PAW, Γ point, dipole correction) then relaxed it for up to 12 steps, towards 0.12 eV/Å. Atoms tagged 0 stayed where the potentials put them, and those tagged 2 moved as one body. The undoped stacks' and crystalline oxides' values were calculated beforehand in the DFT code, with the same PAW files. A threshold shift is the vacuum step of a blank, which is the same stack with a layer of HfO₂, less this stack's.", "check_against_measurements": "This method missed its check: for six elements, differences between mean shifts were 0.32 V off, where 0.25 was allowed and predicting no change gives 0.44. That supports a large change's direction, and not its size. The other quantities are unchecked. No measured shift was compared for Ge. No measured shift was compared for In.", "limits": "There is no silicon channel, gate metal or fixed charge, and the layer was put at the interface by hand. The potentials have no explicit long-range electrostatics. PET-MAD's energies favour large dipoles more than r²SCAN's do, so it probably exaggerates differences between layers. The slab's free faces can set its gap. The melt's height is fixed by an assumed volume for each oxide, which the added thickness mostly repeats.", "note": "This is one small glass. Its step scatters from glass to glass by 0.6 to 1.2 V, depending on the layer, so only the mean of many is a prediction. A state's shares are as the DFT code divides it among the atoms, and another division would give other shares.", "zero_of_the_shifts": "The blank only adds HfO₂ to HfO₂, which should shift nothing, yet its vacuum step lies 0.26 ± 0.05 V from that of the stack with no layer, for an unknown cause. So the zero of these shifts is unsure by about that much, and those from the blank were mostly more negative than the measured ones. This layer's mean shift is negative from the blank and positive from the stack with no layer, so the calculation doesn't show which way it moves a threshold.", "threshold_shift_of_all_cells_V": {"mean": -0.107, "standard_error": 0.071, "cells": 124, "mean_from_the_stack_with_no_layer": 0.168}, "r2SCAN": {"vacuum_step_hafnia_less_silica_eV": 0.769, "slab_gap_eV": 2.961, "highest_filled_state_shares": {"O": 0.94, "Si": 0.0, "Hf": 0.03, "Ge": 0.0, "In": 0.02}, "lowest_empty_state_shares": {"O": 0.57, "Si": 0.41, "Hf": 0.01, "Ge": 0.02, "In": 0.0}, "threshold_shift_V": -2.362, "largest_force_left_eV_per_angstrom": 0.069, "dopants": {"Ge": {"effective_coordination_number": 4.2, "oxygen_bond_angstrom": 1.776, "share_of_its_oxygens_on_Si": 0.48, "share_of_its_oxygens_on_Hf": 0.33}, "In": {"effective_coordination_number": 5.49, "oxygen_bond_angstrom": 2.151, "share_of_its_oxygens_on_Si": 0.08, "share_of_its_oxygens_on_Hf": 0.83}}, "Si_O_Si_bridges": 40, "oxygens_on_one_Si": 15, "O_O_bonds": 0}, "structure_from_the_learned_potentials": {"cell_angstrom": [10.5, 10.5, 29.0], "elements": "O O O Si O O Si O O Si Si Si O O Si Si O Si O Si O Si Si Si O O Si O Si O O O Si Si O O Si O O Si O O Si O O O O O O O O O O Si O Si Si O O Si O O O O O O O O Si O O O O O O O Hf Hf Hf Hf Hf Hf O Hf O Hf O O O O Hf O Hf O O O Hf O O Hf O O O O O O Hf Hf O O O O Hf Hf O O O O O O O O O O Hf O O O O O Hf Hf Hf Hf O Hf O Hf O O O O O Hf O Ge O O O Ge O O Ge Ge O O O Ge O Ge O In In O O O O", "tags": "10010000100000111011110111110010001010000100001011110011000110000111010121122221211111121222112222112211111121212121211121222121221122221212122111111111111111111111111", "positions_angstrom": [[9.95, 0.822, 16.206], [1.394, 6.51, 7.538], [8.62, 4.161, 5.28], [0.215, 6.931, 11.26], [8.257, 10.079, 8.82], [5.277, 7.773, 5.752], [3.845, 8.242, 6.32], [9.301, 0.424, 6.718], [5.252, 8.599, 9.991], [4.896, 7.31, 9.03], [1.675, 0.043, 8.906], [8.517, 4.153, 8.408], [9.757, 8.275, 7.452], [2.667, 0.768, 7.869], [7.739, 0.693, 9.941], [4.678, 1.178, 12.796], [8.408, 3.425, 12.121], [6.628, 7.547, 6.606], [4.256, 6.287, 10.134], [9.826, 0.311, 14.688], [3.891, 2.198, 9.866], [5.783, 9.335, 11.322], [4.367, 3.67, 6.323], [6.315, 3.04, 15.885], [9.213, 1.147, 10.693], [9.861, 5.585, 11.623], [8.401, 4.89, 11.449], [3.246, 8.822, 15.427], [2.022, 5.938, 6.155], [6.277, 7.185, 8.173], [6.18, 8.325, 12.506], [3.202, 4.806, 6.188], [3.911, 0.792, 6.858], [8.727, 9.536, 7.369], [6.638, 1.937, 9.59], [3.847, 7.892, 7.924], [0.29, 1.249, 10.544], [3.892, 2.138, 5.9], [4.679, 3.568, 7.912], [0.535, 7.675, 8.258], [0.061, 2.708, 6.449], [6.171, 1.793, 12.822], [7.195, 4.681, 5.95], [7.486, 8.92, 6.538], [1.434, 8.998, 8.502], [0.747, 5.16, 5.438], [5.659, 6.48, 14.417], [3.81, 9.864, 6.077], [10.376, 7.285, 9.695], [7.096, 10.243, 11.037], [4.65, 10.408, 11.768], [3.501, 2.243, 12.354], [7.202, 4.192, 7.488], [10.064, 4.243, 6.1], [7.099, 5.755, 11.882], [3.139, 5.862, 11.315], [5.148, 2.332, 8.841], [7.341, 6.294, 5.889], [0.371, 0.977, 8.704], [2.878, 2.799, 10.996], [1.45, 0.072, 10.529], [2.702, 7.331, 5.566], [9.688, 4.899, 7.551], [8.979, 2.593, 8.525], [5.714, 4.137, 5.472], [1.826, 6.767, 11.148], [2.835, 4.366, 10.831], [8.22, 4.734, 9.836], [9.943, 1.676, 7.573], [3.421, 5.814, 12.926], [5.21, 1.019, 7.854], [0.845, 0.156, 14.102], [10.065, 0.982, 23.72], [1.394, 10.204, 18.147], [10.107, 4.512, 20.192], [1.315, 3.375, 21.704], [3.068, 4.792, 22.185], [1.315, 2.13, 23.292], [8.321, 7.374, 23.295], [2.541, 0.058, 15.117], [6.567, 4.794, 22.184], [8.56, 3.334, 19.544], [1.212, 2.515, 10.865], [8.284, 8.407, 19.576], [7.364, 3.525, 14.701], [3.272, 0.633, 18.551], [6.68, 4.157, 19.931], [8.327, 8.624, 21.712], [10.049, 7.397, 19.532], [1.317, 5.903, 21.905], [10.068, 10.039, 22.198], [1.319, 8.624, 21.712], [1.319, 3.605, 19.56], [0.875, 6.334, 14.199], [10.071, 8.671, 23.674], [3.067, 8.673, 23.668], [8.316, 2.128, 23.29], [3.065, 3.425, 23.66], [9.807, 7.42, 16.017], [4.58, 3.483, 19.555], [10.066, 3.424, 23.665], [4.816, 0.654, 21.901], [9.972, 9.885, 19.974], [8.441, 9.597, 17.704], [10.465, 2.299, 18.919], [3.151, 7.375, 19.625], [6.675, 5.661, 18.288], [3.021, 5.975, 18.05], [4.818, 5.907, 21.897], [2.797, 1.492, 16.535], [6.564, 3.424, 23.656], [2.923, 4.713, 20.119], [3.065, 10.041, 22.194], [4.902, 7.767, 15.739], [3.072, 6.23, 23.713], [5.037, 1.765, 18.669], [8.319, 0.651, 21.906], [4.815, 3.075, 15.185], [8.152, 1.512, 18.828], [3.128, 9.831, 20.086], [3.066, 0.984, 23.716], [5.079, 7.204, 17.605], [1.314, 0.652, 21.907], [4.814, 3.38, 21.701], [6.566, 10.042, 22.193], [6.648, 7.174, 19.841], [6.568, 6.23, 23.712], [1.212, 4.884, 17.992], [8.322, 3.375, 21.704], [8.319, 5.904, 21.901], [9.944, 0.551, 18.202], [4.934, 8.348, 19.529], [4.815, 2.13, 23.286], [4.82, 7.377, 23.291], [10.067, 6.229, 23.717], [10.068, 4.79, 22.189], [2.791, 2.168, 19.711], [1.318, 7.376, 23.296], [8.582, 4.743, 18.145], [6.569, 8.672, 23.665], [3.436, 3.847, 17.64], [4.818, 8.629, 21.709], [6.564, 0.984, 23.714], [1.361, 8.522, 19.452], [2.206, 3.903, 14.895], [3.328, 3.171, 16.057], [4.734, 9.748, 17.995], [6.613, 9.753, 19.957], [7.974, 7.216, 17.688], [8.287, 8.403, 16.308], [8.379, 6.799, 14.026], [6.706, 1.537, 16.258], [7.7, 2.449, 13.397], [9.994, 7.51, 14.14], [10.328, 8.019, 12.413], [8.91, 1.236, 13.712], [4.101, 0.612, 14.17], [2.454, 5.619, 14.452], [9.213, 9.259, 14.681], [6.832, 6.858, 13.226], [3.351, 6.162, 15.872], [10.125, 6.188, 17.779], [6.538, 0.474, 18.003], [6.274, 4.186, 17.003], [6.68, 8.736, 15.735], [4.818, 5.359, 18.955], [1.514, 7.405, 17.803]]}, "structure_after_r2SCAN": {"cell_angstrom": [10.5, 10.5, 29.0], "elements": "O O O Si O O Si O O Si Si Si O O Si Si O Si O Si O Si Si Si O O Si O Si O O O Si Si O O Si O O Si O O Si O O O O O O O O O O Si O Si Si O O Si O O O O O O O O Si O O O O O O O Hf Hf Hf Hf Hf Hf O Hf O Hf O O O O Hf O Hf O O O Hf O O Hf O O O O O O Hf Hf O O O O Hf Hf O O O O O O O O O O Hf O O O O O Hf Hf Hf Hf O Hf O Hf O O O O O Hf O Ge O O O Ge O O Ge Ge O O O Ge O Ge O In In O O O O", "tags": "10010000100000111011110111110010001010000100001011110011000110000111010121122221211111121222112222112211111121212121211121222121221122221212122111111111111111111111111", "positions_angstrom": [[10.623, 0.81, 15.81], [1.394, 6.51, 7.538], [8.62, 4.161, 5.28], [0.239, 6.915, 11.182], [8.257, 10.079, 8.82], [5.277, 7.773, 5.752], [3.845, 8.242, 6.32], [9.301, 0.424, 6.718], [5.194, 8.608, 10.004], [4.896, 7.31, 9.03], [1.675, 0.043, 8.906], [8.517, 4.153, 8.408], [9.757, 8.275, 7.452], [2.667, 0.768, 7.869], [7.754, 0.705, 9.941], [4.697, 1.206, 12.877], [8.369, 3.407, 11.904], [6.628, 7.547, 6.606], [4.286, 6.226, 10.052], [10.075, 0.48, 14.307], [3.891, 2.223, 9.863], [5.76, 9.361, 11.326], [4.367, 3.67, 6.323], [6.435, 3.381, 15.63], [9.25, 1.094, 10.706], [9.916, 5.569, 11.604], [8.432, 4.929, 11.4], [3.183, 9.075, 15.332], [2.022, 5.938, 6.155], [6.277, 7.185, 8.173], [6.214, 8.343, 12.466], [3.202, 4.806, 6.188], [3.911, 0.792, 6.858], [8.727, 9.536, 7.369], [6.654, 1.958, 9.563], [3.847, 7.892, 7.924], [0.333, 1.212, 10.66], [3.892, 2.138, 5.9], [4.679, 3.568, 7.912], [0.535, 7.675, 8.258], [0.061, 2.708, 6.449], [6.219, 1.779, 12.821], [7.195, 4.681, 5.95], [7.486, 8.92, 6.538], [1.434, 8.998, 8.502], [0.747, 5.16, 5.438], [5.793, 6.71, 14.496], [3.81, 9.864, 6.077], [10.335, 7.225, 9.632], [7.067, 10.259, 11.002], [4.653, 10.423, 11.846], [3.574, 2.295, 12.365], [7.202, 4.192, 7.488], [10.064, 4.243, 6.1], [7.187, 5.818, 11.916], [3.176, 5.908, 11.251], [5.148, 2.332, 8.841], [7.341, 6.294, 5.889], [0.371, 0.977, 8.704], [2.905, 2.817, 11.032], [1.488, 0.052, 10.526], [2.702, 7.331, 5.566], [9.688, 4.899, 7.551], [8.979, 2.593, 8.525], [5.714, 4.137, 5.472], [1.846, 6.773, 11.008], [2.836, 4.386, 10.901], [8.225, 4.84, 9.783], [9.943, 1.676, 7.573], [3.568, 6.063, 12.812], [5.21, 1.019, 7.854], [1.01, 0.367, 13.536], [10.314, 1.331, 23.409], [1.698, 10.474, 17.794], [10.355, 4.807, 19.867], [1.565, 3.724, 21.393], [3.317, 5.141, 21.875], [1.565, 2.478, 22.981], [8.57, 7.723, 22.984], [2.349, 0.268, 15.123], [6.817, 5.142, 21.874], [8.802, 3.66, 19.216], [1.246, 2.496, 10.898], [8.49, 8.744, 19.291], [7.41, 3.88, 14.388], [3.541, 0.977, 18.261], [6.938, 4.47, 19.617], [8.576, 8.972, 21.402], [10.252, 7.757, 19.258], [1.566, 6.252, 21.594], [10.318, 10.387, 21.887], [1.568, 8.973, 21.401], [1.57, 3.887, 19.259], [1.042, 6.633, 13.973], [10.321, 9.019, 23.364], [3.316, 9.021, 23.357], [8.566, 2.476, 22.979], [3.314, 3.774, 23.35], [10.042, 7.814, 15.82], [4.842, 3.798, 19.256], [10.315, 3.772, 23.355], [5.065, 1.003, 21.591], [10.261, 10.258, 19.634], [8.681, 9.967, 17.353], [10.741, 2.627, 18.476], [3.39, 7.722, 19.379], [6.879, 5.998, 18.006], [3.238, 6.276, 17.854], [5.068, 6.256, 21.586], [2.875, 1.844, 16.364], [6.814, 3.772, 23.345], [3.139, 5.048, 19.799], [3.314, 10.389, 21.884], [4.997, 8.212, 15.584], [3.321, 6.578, 23.403], [5.306, 2.091, 18.333], [8.568, 0.999, 21.595], [4.927, 3.358, 14.967], [8.432, 1.839, 18.451], [3.39, 10.168, 19.777], [3.316, 1.333, 23.406], [5.281, 7.538, 17.375], [1.564, 1.001, 21.596], [5.063, 3.729, 21.391], [6.816, 10.39, 21.883], [6.878, 7.515, 19.581], [6.818, 6.579, 23.402], [1.434, 5.179, 17.695], [8.572, 3.724, 21.393], [8.569, 6.252, 21.591], [10.23, 0.843, 17.889], [5.161, 8.693, 19.251], [5.064, 2.479, 22.975], [5.069, 7.725, 22.981], [10.317, 6.577, 23.407], [10.318, 5.139, 21.879], [3.078, 2.48, 19.453], [1.568, 7.724, 22.986], [8.795, 5.097, 17.835], [6.819, 9.021, 23.355], [3.665, 4.171, 17.408], [5.067, 8.978, 21.399], [6.814, 1.332, 23.404], [1.616, 8.858, 19.178], [2.312, 4.22, 14.733], [3.447, 3.458, 15.85], [4.971, 10.062, 17.643], [6.854, 10.105, 19.625], [8.131, 7.578, 17.416], [8.441, 8.716, 16.034], [8.5, 6.993, 14.009], [6.94, 1.881, 15.902], [7.709, 2.57, 13.302], [10.114, 7.738, 13.964], [10.322, 8.102, 12.198], [9.053, 1.526, 13.649], [4.066, 0.747, 14.257], [2.597, 5.925, 14.332], [9.345, 9.5, 14.316], [6.935, 6.94, 13.246], [3.503, 6.496, 15.708], [10.36, 6.502, 17.545], [6.791, 0.795, 17.651], [6.44, 4.479, 16.78], [6.833, 9.108, 15.478], [5.062, 5.699, 18.733], [1.724, 7.691, 17.588]]}, "run_times": ["melt and quench of 2 cells with the learned potential PET-MAD, 64 runs (167 atoms): 2,345 to 8,513 s each on 4 vCPUs (AMD EPYC, Intel Xeon).", "r²SCAN relaxation, 126 runs (167 atoms): 116 to 744 s each on 16 vCPUs (AMD EPYC, Intel Xeon).", "HSE06 single point, 4 runs (167 atoms): 436 to 985 s each on 16 vCPUs (AMD EPYC, Intel Xeon).", "r²SCAN relaxation (167 atoms): 988 s on 16 vCPUs (Intel Xeon)."]}